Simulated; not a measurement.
{"formula": "In5Cl9", "space_group": "R-3c", "property": "refractive index and optical absorption", "method": {"name": "r²SCAN+rVV10 by independent particles, moved to HSE06's gap, without excitons, local fields, phonons or spin–orbit coupling", "program": "dft", "known_error": "In our tests on 54 crystals with direct gaps over 1.2 eV, it missed the refractive index measured below the gap by 3% on average, while Abbe numbers were about a quarter too high, and absorption near the edge was often only half the measured."}, "notes": ["The onsets share the error of HSE06's gap. In our tests on 31 oxides and halides of Zn, Cd, Ga, In, Ge, Sn or Sb, HSE06's gap was nearly always narrower than the measured one, by 0.55 eV on average.", "Coordinates of k are in the reciprocal axes of the conventional cell.", "The remaining notes are on the crystal's structure and ground state.", "The gap of a halide in r²SCAN+rVV10 is typically 25 to 35% too narrow, by our tests."], "values": {"refractive_index_at_long_wavelengths": 2.04, "electronic_permittivity": 4.15, "refractive_index_at_589_nm": 2.11, "refractive_index_at_589_nm_by_polarisation": {"across c": 2.12, "along c": 2.1}, "birefringence_at_long_wavelengths": 0.013, "birefringence_at_589_nm": 0.011, "abbe_number": 19, "onset_of_direct_absorption_at_1_per_μm_eV": 3.95, "onset_above_band_gap_eV": 0.27, "onset_of_direct_absorption_at_10_per_μm_eV": 4.37, "direct_absorption_at_589_nm_per_μm": 0, "efficiency_of_an_ideal_solar_cell_0.5_μm_thick_by_direct_absorption_percent": 0.1}, "structure": {"cell": {"a": 12.248, "c": 17.315}, "sites": [["In", "12c", 0, 0, 0.1465], ["In", "18e", 0.3216, 0, 0.25], ["Cl", "18e", 0.8414, 0, 0.25], ["Cl", "36f", 0.0101, 0.1835, 0.4144]], "relaxed_in": "r²SCAN+rVV10", "starting_structure": "a measured one from the Crystallography Open Database"}, "ground_state": {"method": "r²SCAN+rVV10", "program": "dft", "energy_above_hull_meV_per_atom": 19, "magnetic_order": "none"}, "notes_on_the_results": {"notes": ["Every transition is moved up by 0.60 eV, which makes the least direct gap 3.71 eV, as in HSE06. The band gap in HSE06 is 3.68 eV, and without phonons nothing is absorbed between the two.", "The transition across r²SCAN+rVV10's least direct gap, at a point near k = (0.08, 0, 0.93), is forbidden or nearly so: its Kane energy 2|p|²/m is under 0.01 eV. The first transition at that point whose mean Kane energy is 1 eV or more lies 0.29 eV higher.", "The polarisations' onsets lie close together: their spread, from where one reaches 1 per μm to where all do, is 0.04 eV.", "Up to 11 eV, the mean ε₂, smoothed by 0.1 eV, has peaks of 2.7 at 4.6 eV, 5.3 at 5.4 eV, 7.9 at 6.2 eV and 3.3 at 9.8 eV."]}, "run_times": {"this_property": ["HSE06 single point with band energies (28 atoms, 2×2×2 k-mesh, bands at 3 k-points): 42 s on 16 vCPUs (AMD EPYC).", "r²SCAN+rVV10 single point with independent-particle optics (28 atoms, 3×3×3 k-mesh, 262 bands, k·p interpolation between the k-points): 2.2 min on 4 vCPUs (AMD EPYC).", "r²SCAN+rVV10 single point with independent-particle optics (28 atoms, 3×3×3 k-mesh, 1 k-point for the optics, 58 empty bands): 12 s on 16 vCPUs (AMD EPYC).", "Together these used 23 vCPU-minutes."]}}